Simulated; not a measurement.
{"formula": "Ag", "space_group": "Fm-3m", "property": "sound speeds, the Debye temperature, and rough estimates of the thermal conductivity", "method": {"name": "Christoffel's equation for sound, starting from the crystal as relaxed in MS2", "program": "VASP 6.6.1", "run_in": "MS2", "by_quantity": ["Debye temperature, longitudinal speed of sound, transverse speed of sound: MS2, from the elastic constants"], "in_general": "The elastic constants, from strained cells in the ground state's own method, give the speeds and the Debye temperature. Cahill's model gives the conductivity of a glass, and Slack's formula a rough one for the crystal, with no scattering calculated and the anharmonicity guessed from Poisson's ratio. In our test on 51 measured crystals, with r²SCAN's elastic constants, Slack's was typically off by a factor of 2.6, either way. The ground state's own program gives the stresses. Our own scripts fit the elastic constants to them, and apply the published formulas."}, "values": {"longitudinal_sound_speed_of_a_polycrystal_in_km/s": 3.94, "shear_sound_speed_of_a_polycrystal_in_km/s": 1.83, "Debye_mean_of_the_sound_speeds_in_km/s": 2.03, "highest_sound_speed_in_any_direction_in_km/s": 4.23, "lowest_sound_speed_in_any_direction_in_km/s": 1.33, "acoustic_impedance_of_a_polycrystal_in_MRayl": 42.2, "Debye_temperature_from_the_elastic_constants_in_K": 237, "least_lattice_thermal_conductivity_at_300_K_by_Cahill's_model_in_W/(m_K)": 0.61, "lattice_thermal_conductivity_at_300_K_by_Slack's_formula_in_W/(m_K)": null}, "structure": {"cell": {"a": 4.06}, "sites": [["Ag", "4a", 0, 0, 0]], "relaxed_in": "MS2", "starting_structure": "a measured one from the Crystallography Open Database"}, "notes_on_the_results": {"notes": ["Sound, from the elastic constants by VASP's MS2: in a polycrystal 3.94 km/s lengthwise and 1.83 in shear, from a bulk modulus of 118 GPa, a shear modulus of 36.0 GPa and a density of 10.71 g/cm³. Its acoustic impedance is 42.2 MRayl.", "The three waves' speeds in km/s are 3.66, 2.27 and 2.27 along a. Over all directions they range from 1.33 to 4.23.", "Debye temperature: 237 K, from a mean speed of 2.03 km/s, which is over the single crystal's directions and weights the slowest waves most.", "Cahill's model gives 0.61 W/(m K) at 300 K for the conductivity that its lattice would have as a glass, which is roughly the least that it could have.", "In MS2 it is a metal, whose electrons carry and scatter heat, so Slack's estimate is left out."]}, "run_times": {"this_calculation": ["The learned potential PET-OMat, finite-difference Hessian to precondition DFT's relaxation, 2 runs (1 atom): 1 s each on 4 vCPUs (AMD EPYC).", "VASP, MS2 relaxation in a fixed cell for the elastic constants, 2 runs (1 atom, 28×28×28 k-mesh, 1 step): 2.6 to 3.0 min each on 16 vCPUs.", "Together these used 91 vCPU-minutes."]}}